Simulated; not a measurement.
{"formula": "Na3AgF6", "space_group": "P2_1/c", "property": "magnetic ground state among collinear orders", "method": {"name": "r²SCAN", "program": "dft", "known_error": "On insulators without a U in our tests, it told rightly whether a magnet has a net moment or is an antiferromagnet in 124 of 135, missed measured ordered moments by 0.4 μB on average, and gave an order to 9 of 22 that really have none. Its competing phases and elements may have used any of our builds. Put on one zero, their energies agreed within 0.13 meV per atom in nine of ten, but about one magnetic run in fifty ended in another state."}, "notes": ["The moments are spins alone, and a site's is that within a sphere whose radius is about 0.4 of its atom's shortest bond.", "A label such as F1 counts that element's sites, in the structure's order."], "caution": "Some of these results are doubtful; see the notes after them.", "structure": {"cell": {"a": 5.559, "b": 5.849, "c": 9.681, "beta": 123.71}, "sites": [["Na", "2a", 0, 0, 0], ["Na", "4e", 0.2177, 0.0652, 0.7391], ["Ag", "2d", 0.5, 0, 0.5], ["F", "4e", 0.1373, 0.1822, 0.4418], ["F", "4e", 0.2397, 0.7098, 0.4168], ["F", "4e", 0.3985, 0.0719, 0.2628]], "relaxed_in": "r²SCAN", "starting_structure": "a calculated one from the Alexandria database"}, "values": {"magnetic_order": "ferromagnetic", "kind_of_order_is_decided_in_this_method": true, "net_moment_μB_per_formula_unit": 2.0, "magnetisation_T": 0.18, "site_moments_μB": {"Ag": 0.96, "F1": 0.17, "F2": 0.17, "F3": 0.17}, "list_of_orders": [{"order": "parallel spins", "energy_meV_per_magnetic_atom": 0}, {"order": "spins opposed in none of the Ag–Ag pairs at 5.56 Å, half at 5.66 Å and all at 5.85 Å", "energy_meV_per_magnetic_atom": 0.7}, {"order": "spins opposed in none of the Ag–Ag pairs at 5.56 Å, half at 5.66 Å and none at 5.85 Å", "energy_meV_per_magnetic_atom": 0.9}, {"order": "spins opposed in all of the Ag–Ag pairs at 5.56 Å, half at 5.66 Å and all at 5.85 Å", "energy_meV_per_magnetic_atom": 0.9}]}, "ground_state": {"method": "r²SCAN", "program": "dft", "energy_above_hull_meV_per_atom": 23}, "notes_on_the_results": {"notes": ["By their coarse meshes of k-points, the list's energies can be several meV off.", "This is the lowest state found from ten collinear starts. The list's distances and energies, per Ag, are from rougher runs with fewer k-points, on the structure relaxed from parallel spins. With the full k-points, and relaxed only where that promised a gain, the best other state of short period (spins opposed in all of the pairs at 5.56 Å, half at 5.66 Å and all at 5.85 Å) lies 0.9 meV per Ag higher. An order that turns over less often, as with two layers up and two down, or unevenly, as with one spin in four, lies closer to parallel spins, at +0.7 meV per Ag with the full k-points, but isn't counted as the best other state. The list leaves out further states, from +1.0 up.", "Without a U, the gap in r²SCAN of a compound with moments on an open d shell can be several times too narrow."]}}